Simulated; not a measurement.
{"formula": "Sn3PS4F3", "space_group": "R3", "property": "electronic permittivity and Born charges", "method": {"name": "HSE06 perturbation theory, with the ions held, on the structure from r²SCAN", "program": "dft", "known_error": "In our tests of HSE06 on 19 crystals without moments, the electronic permittivity was typically 2% from the measured one, and at worst 35% too low."}, "notes": ["The indices and the reflectance, at normal incidence, hold well below the gap and above the vibrations, and the polarisability is by Clausius and Mossotti's relation. A single permittivity is a mean over directions, and the single index and the reflectance follow from the mean electronic permittivity. The principal indices are listed lowest first, and the birefringence is their spread.", "Tensors have x along a and y in the plane of a and b, and a Born tensor is that of the atom at its site's listed position, with a row for each direction of the field. An element's sites are numbered in the structure's order.", "The structure's stability wasn't tested in HSE06.", "The values leave out spin–orbit coupling.", "The remaining notes are on the crystal's structure and ground state.", "The gap in r²SCAN is typically 20 to 30% too narrow, by our tests."], "caution": "The crystal's structure or ground state is in some doubt; see the notes after the results.", "values": {"electronic_permittivity": 4.18, "refractive_index": 2.05, "principal_refractive_indices": [1.992, 1.992, 2.149], "birefringence": 0.157, "reflectance_below_the_gap": 0.118, "electronic_polarisability_Å3_per_formula_unit": 35.1, "electronic_permittivity_tensor": [[3.97, 0, 0], [0, 3.97, 0], [0, 0, 4.62]], "born_charges_e": [{"site": "Sn", "mean": 3.08, "tensor": [[3.03, 1.23, -0.06], [0.89, 3.31, -0.27], [0.07, 0.34, 2.91]]}, {"site": "P", "mean": 2.89, "tensor": [[2.14, 0.45, 0], [-0.45, 2.14, 0], [0, 0, 4.38]]}, {"site": "S1", "mean": -2.0, "tensor": [[-1.22, -0.02, 0], [0.02, -1.22, 0], [0, 0, -3.56]]}, {"site": "S2", "mean": -1.69, "tensor": [[-1.59, -0.24, 0.55], [-0.4, -1.63, 0.42], [0.79, 0.27, -1.83]]}, {"site": "F", "mean": -1.69, "tensor": [[-0.93, 0.48, -0.29], [1.27, -2.8, 1.15], [-0.84, 1.15, -1.35]]}]}, "structure": {"cell": {"a": 12.909, "c": 5.929}, "sites": [["Sn", "9b", 0.092, 0.5293, 0], ["P", "3a", 0, 0, 0.91], ["S", "3a", 0, 0, 0.5659], ["S", "9b", -0.1134, 0.8299, 1.0243], ["F", "9b", 0.099, 0.3897, 0.163]], "relaxed_in": "r²SCAN", "starting_structure": "a calculated one from the Open Quantum Materials Database"}, "ground_state": {"method": "r²SCAN", "program": "dft", "energy_above_hull_meV_per_atom": 49, "magnetic_order": "none"}, "notes_on_the_results": {"notes": ["The remaining notes are on the crystal's structure and ground state.", "The crystal's relaxation moved far from the starting structure."]}, "run_times": {"this_property": ["HSE06 single point (11 atoms, 3×3×3 k-mesh): 13 s on 16 vCPUs (AMD EPYC).", "HSE06 DFPT permittivity and Born charges with their ground state (11 atoms, 3×3×3 k-mesh, further k-points of its own for the field's response): 47 s on 32 vCPUs (Intel Xeon).", "Together these used 29 vCPU-minutes."]}}